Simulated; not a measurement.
{"formula": "C13H18N4S", "space_group": "P-1", "property": "orbital make-up of the electronic states", "method": {"name": "r²SCAN+rVV10, with Löwdin's projections of the states", "program": "our DFT code", "known_error": "In our tests on 61 crystals, our DFT code and VASP agreed within 0.05 eV on a centre and 1 point on a share nine times in ten, but another choice of orbitals often changes a share by 10 to 60% of itself, and typically moves a centre by 0.1 eV, or by 0.3 for an early metal's d and 0.7 for a metal's p."}, "notes": ["Our DFT code projects the states on free atoms' orbitals, made orthogonal by Löwdin's method, and our own script averages over energy, so counts and shares are approximate.", "A shell's centre is the mean energy of the middle 80% of its filled states, over all its element's atoms, and its marks are the means around their 10% and 90% points. Its count includes its share of the bonds, so a formally empty shell has one too.", "Energies are from the valence-band top, and states are counted down to −12 eV. A shell may have gaps between its marks, so its centre is a mean and needn't be a level. Weight in a distant band can pull a mark far out, and the centre too.", "The shares of the highest filled and the lowest empty state are means over any states that are degenerate with them. Those within 0.3 eV can differ, since a flatter band nearby can outweigh that state.", "The rest of the states lies in shells that aren't named, such as most elements' outer s, or in no orbital, as between the atoms.", "The remaining notes are on the crystal's structure and ground state.", "In a crystal of molecules, the gap in r²SCAN+rVV10 was typically 35 to 45% narrower than by G₀W₀ in our tests."], "caution": "Some of these results are doubtful; see the notes after them.", "structure": {"cell": {"a": 7.474, "b": 8.677, "c": 11.246, "alpha": 84.07, "beta": 78.96, "gamma": 65.69}, "sites": [["C", "2i", 0.0381, 0.4925, 0.3114], ["C", "2i", 0.0584, 0.7288, 0.3889], ["C", "2i", 0.1061, 0.159, 0.6613], ["C", "2i", 0.1303, 0.4008, 0.7373], ["C", "2i", 0.1338, 0.5548, 0.3763], ["C", "2i", 0.1636, 0.9729, 0.649], ["C", "2i", 0.2034, 0.2247, 0.7241], ["C", "2i", 0.2315, 0.4786, 0.8007], ["C", "2i", 0.276, 0.7284, 0.0974], ["C", "2i", 0.2941, 0.9704, 0.9598], ["C", "2i", 0.3117, 0.4396, 0.4314], ["C", "2i", 0.3966, 0.1141, 0.7696], ["C", "2i", 0.4256, 0.939, 0.3327], ["H", "2i", 0.0937, 0.357, 0.3001], ["H", "2i", 0.0859, 0.9544, 0.5826], ["H", "2i", 0.1302, 0.7799, 0.4398], ["H", "2i", 0.1568, 0.6161, 0.7969], ["H", "2i", 0.1186, 0.9169, 0.7352], ["H", "2i", 0.1228, 0.744, 0.0999], ["H", "2i", 0.2296, 0.438, 0.8963], ["H", "2i", 0.2945, 0.3245, 0.4694], ["H", "2i", 0.3227, 0.901, 0.6216], ["H", "2i", 0.2814, 0.7937, 0.1733], ["H", "2i", 0.3736, 0.5949, 0.1004], ["H", "2i", 0.3871, 0.4449, 0.7591], ["H", "2i", 0.2874, 1.0118, 0.2974], ["H", "2i", 0.3329, 0.5019, 0.5038], ["H", "2i", 0.4467, 0.4009, 0.3633], ["H", "2i", 0.4203, 0.1872, 0.8339], ["H", "2i", 0.4186, 0.8241, 0.3786], ["H", "2i", 0.4409, 1.0141, 0.399], ["N", "2i", 0.3416, 0.8032, 0.9863], ["N", "2i", 0.3882, 0.9669, 0.8429], ["N", "2i", 0.4596, 0.7081, 0.8914], ["N", "2i", 0.4892, 0.807, 0.8054], ["S", "2i", 0.1639, 0.1359, 0.048]], "relaxed_in": "r²SCAN+rVV10", "starting_structure": "a measured one from the Crystallography Open Database"}, "values": {"filled_shells": {"C 2p": {"electrons_per_atom": 2.8, "centre_eV": -4.69, "lower_mark_eV": -8.3, "upper_mark_eV": -1.5}, "H 1s": {"electrons_per_atom": 0.6, "centre_eV": -4.93, "lower_mark_eV": -8.5, "upper_mark_eV": -2.8}, "N 2p": {"electrons_per_atom": 2.8, "centre_eV": -5.28, "lower_mark_eV": -10.1, "upper_mark_eV": -1.7}, "S 3p": {"electrons_per_atom": 4.4, "centre_eV": -1.08, "lower_mark_eV": -4.9, "upper_mark_eV": 0.0}}, "shares_within_0.3_eV_of_the_valence_band_top_percent": {"S 3p": 68, "N 2p": 16, "C 2p": 11, "H 1s": 2, "the rest": 2}, "shares_within_0.3_eV_of_the_conduction_band_bottom_percent": {"N 2p": 86, "C 2p": 7, "H 1s": 2, "the rest": 5}, "shares_of_the_highest_filled_state_percent": {"S 3p": 64, "C 2p": 27, "N 2p": 5, "H 1s": 2, "the rest": 2}, "shares_of_the_lowest_empty_state_percent": {"N 2p": 82, "C 2p": 10, "H 1s": 2, "the rest": 5}}, "ground_state": {"method": "r²SCAN+rVV10", "program": "our DFT code", "energy_above_hull_meV_per_atom": 190, "magnetic_order": "none"}, "notes_on_the_results": {"notes": ["What a shell has below the lowest energy that is counted, as in the 2s bands of N, O and F, is left out, so its count can be short. That limit may run through a band here, so the marks and centres of N 2p may depend on it.", "The remaining notes are on the crystal's structure and ground state.", "Its volume ends 9% smaller than in the measured structure from which it began. The calculation leaves out thermal and zero-point expansion."]}, "run_times": {"this_property": ["Our DFT code, r²SCAN+rVV10 single point with density of states (72 atoms, 48 k-points, 315-point k-mesh for the density of states): 2.7 min on 16 vCPUs (AMD EPYC)."]}}